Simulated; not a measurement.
{"formula": "MnIr5Al4", "space_group": "P4/mmm", "property": "magnetocrystalline anisotropy and orbital moments", "method": {"name": "r²SCAN with spin–orbit coupling, in the projected form, by second variation, summed by tetrahedra", "program": "dft", "known_error": "On 20 ferromagnetic metals in our tests, given their measured structures and orders, it had the measured easy direction for 16 and the anisotropy constant within a factor of two for 10, but another order can reverse its sign. r²SCAN has no unique form for spins that can tilt. On 60 random magnets with small cells, in the DFT code but with smearing, older PAW data and coarser k-meshes, the spin–orbit part in its multicollinear form, which we trust less, differed from the projected form's by a median of 21%, and had the other sign for 6. In the projected form, second variation came within 10% of self-consistent runs for 56 of the 58 of those that had both."}, "notes": ["With so heavy an element, second variation can be a third off a self-consistent result.", "The anisotropy is for 0 K, and includes the dipolar energy. We haven't tested the orbital moments against measurements.", "An element's sites are numbered as they come in the structure.", "The remaining notes are on the crystal's structure and ground state.", "r²SCAN can give a metal moments that are too large, or that the real one lacks, and can choose the wrong order."], "values": {"anisotropy_constant_MJ_per_m3": -0.54, "anisotropy_energy_meV_per_magnetic_atom": -0.46, "easy_plane_at_right_angles_to": "c", "direction_is_clear_of_the_k_point_error": true, "orbital_moments_μB": {"spins along c": {"Mn": 0.045, "Ir2": 0.013, "Ir3": 0.002}, "spins along a": {"Mn": 0.045, "Ir2": 0.01, "Ir3": 0.002}}}, "structure": {"cell": {"a": 3.001, "c": 15.058}, "sites": [["Mn", "1a", 0, 0, 0], ["Ir", "1d", 0.5, 0.5, 0.5], ["Ir", "2h", 0.5, 0.5, 0.106], ["Ir", "2h", 0.5, 0.5, 0.3028], ["Al", "2g", 0, 0, 0.1995], ["Al", "2g", 0, 0, 0.4]], "relaxed_in": "r²SCAN", "starting_structure": "a calculated one from the Alexandria database"}, "ground_state": {"method": "r²SCAN", "program": "dft", "energy_above_hull_meV_per_atom": 9, "magnetic_order": "antiferromagnetic"}, "notes_on_the_results": {"notes": ["In the calculated order, spins are parallel out to 15.00 Å, and opposed in all of the Mn–Mn pairs at 15.06 Å and in none at 15.30 Å. The real crystal's pattern can be another.", "Spin–orbit coupling is added to the collinear state by second variation. In r²SCAN the spin moments within atomic spheres are Mn ±3.92, Ir2 ±0.27 μB.", "The spins lie in the plane at right angles to c. Along c they cost 0.46 meV per magnetic atom more, so K = −0.54 MJ/m³, to within about 0.21 from the k-points and how they are summed.", "In meV per magnetic atom, the energy along a less that along c is made of −0.218 from spin–orbit coupling in second variation with smearing, −0.010 from removing the smearing and −0.232 from the dipolar fields between the atoms (without a sample's shape). Half the change in each element's spin–orbit energy is Mn +0.303, Ir −0.514, Al +0.000. That splits what two elements cause together equally between them, and would add up to the first part if second order were exact.", "Orbital moments are means over a site's atoms, projected on orthogonalised (Löwdin) atomic orbitals, in second variation, and positive where parallel to the atom's spin.", "The dipolar part is summed over the spin density of the run without spin–orbit coupling. It leaves out each atom's field on itself, taking an atom to be all the points that lie nearest to it.", "In its projected form, r²SCAN sees the spin density only along the direction that is being tested, so a tilt of the spins away from that direction has no exchange field.", "The finest k-mesh has 4,374 points. The directions' energies are summed on it by tetrahedra, which have no smearing but converge more slowly with the k-mesh. The density, the spin and orbital moments and the elements' shares have a Gaussian smearing of 0.1 eV. The PAW data and the cutoff, of 627 eV, are the defaults of the DFT code."]}, "run_times": {"this_property": ["r²SCAN single point (20 atoms, 162 k-points, spin-polarised): 25 s on 8 vCPUs (Intel Xeon).", "NumPy and SciPy, dipolar sum over the spin density: 12 s on 8 vCPUs (Intel Xeon).", "r²SCAN single point with force-theorem magnetic anisotropy, continued from the converged state, 3 runs (20 atoms, 162 k-points, spin-polarised): from 85 s to 9.2 min (4,374-point k-mesh for the non-self-consistent bands) on 8 vCPUs (Intel Xeon), summing to 15 min.", "Together these used 2.1 vCPU-hours."]}}